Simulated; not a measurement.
{"formula": "Hf3ZrO8", "space_group": "P1", "property": "point defect", "of": {"defect": "Al on Zr's site"}, "method": {"name": "r²SCAN supercell at one k-point, searched from several starting structures in PBEsol, corrected for its size, and set against HSE06's band edges", "program": "VASP 6.6.1, with our DFT code for the band edges and the permittivity, and pydefect 0.10.1 for the correction", "known_error": "Twenty-four acceptors' levels were 0.26 eV from measured ones on average, and mostly too deep; formation energies were 0.5 eV off for Schottky and Frenkel pairs, nearly all in halides, and a like calculation of neutral oxygen vacancies was 0.8 eV off."}, "notes": ["Charges from +1 to −1 were calculated, in a supercell of 96 atoms whose images lie 10.5 Å apart. There, at one mean-value k-point, away from Γ, VASP relaxed eight defect structures with PBEsol, and then, with r²SCAN, the best at each charge that the defect held. A relaxation stops, often at its first step in the second functional, once it is predicted to gain under 4 meV more in the first or 8 meV in the second, and that gain is counted. One that runs out of steps may have up to 50 meV left. The size correction (after Kumagai and Oba) uses a static permittivity of 20 to 25 by axis.", "This Al has no valence electron left to give once the defect's charge is −1, so at +1 the further holes are on the host's atoms, some of which may have formed a new bond. Only the nearest neighbours are listed, so longer bonds may be left out. HSE06 often makes so wide a gap too narrow, by a few tenths of an eV or, in the widest, by over 2 eV, so levels may lie further from one edge or both than is given, and one just inside the true gap may be missed. The edges' error also passes into the formation energies of charged states, and of those with a shallow or localised carrier.", "The remaining notes are on the crystal's structure and ground state.", "The gap in r²SCAN is typically 20 to 30% too narrow, by our tests."], "structure": {"cell": {"a": 5.041, "b": 5.069, "c": 5.256, "alpha": 90.09, "beta": 90.01, "gamma": 90.15}, "sites": [["Hf", "1a", 0, 0, 0], ["Hf", "1a", 0, 0.5007, 0.4353], ["Hf", "1a", 0.5346, 0.5004, 0.9356], ["Zr", "1a", 0.5329, 0.0008, 0.4989], ["O", "1a", 0.1954, 0.1417, 0.3358], ["O", "1a", 0.2008, 0.6429, 0.1035], ["O", "1a", 0.3369, 0.1406, 0.8374], ["O", "1a", 0.3373, 0.6371, 0.6027], ["O", "1a", 0.7301, 0.2514, 0.1981], ["O", "1a", 0.7312, 0.7498, 0.2353], ["O", "1a", 0.8069, 0.2504, 0.7001], ["O", "1a", 0.8076, 0.7491, 0.7367]], "relaxed_in": "r²SCAN", "starting_structure": "an ordered model of a disordered alloy, made by putting other elements into a structure from the Materials Project or the Crystallography Open Database and relaxing it with the learned potential PET-OMat"}, "values": {"host_band_gap_eV": 5.78, "stable_charges": [1, -1], "further_charges_may_be_stable": true, "transition_levels": [{"charges": "+1/-1", "above_valence_band_eV": 1.12, "below_conduction_band_eV": 4.66}], "formation_energy_with_fermi_level_at_valence_band_top_eV": {"+1": 1.51, "0": 2.69, "-1": 3.75}, "formation_energy_with_fermi_level_in_mid_gap_eV": 0.86, "growth_for_these_energies": {"favours_the_defect": "most", "chemical_potentials_from_elements_at_0_K_eV": {"Al": -6.62, "Zr": -9.03}, "in_equilibrium_with": ["the phases into which the crystal would decompose, in its place", "O₂ gas at 1000 K and 1 bar", "solid HfO₂ from the Materials Project", "solid Al₂O₃ from the Materials Project"]}, "capture_of_a_carrier": {"charge_before": 0, "captures": "electron", "zero_phonon_line_eV": 4.72, "relaxation_energy_eV": 1.34, "mean_phonon_energy_meV": 53, "huang_rhys_factor": 25.2, "classical_barrier_to_nonradiative_capture_eV": 2.13, "emission_peak_if_radiative_eV": 3.38, "emission_width_at_300_K_eV": 0.71}}, "ground_state": {"method": "r²SCAN", "program": "our DFT code", "energy_above_hull_meV_per_atom": 20, "magnetic_order": "none"}, "repeats": [{"of": "the study of a defect", "report": ["With r²SCAN, our DFT code recomputed the charge states that are stable or nearly so, on VASP's structures, with its own PAW files and elemental energies. The conditions of growth, the permittivity and HSE06's shift of the band edges weren't recomputed. Our DFT code's orbitals weren't examined, so VASP's runs decide which states count, and which of them move with a band edge. VASP's values are in brackets. Counting from the valence-band top, it has (+1/−1) at 1.15 eV (1.12 eV). The defect's formation energy in mid-gap is 0.87 eV (0.86 eV), and its emission peaks at 3.38 eV (3.38 eV). The band is 0.71 eV wide (0.71 eV) at 300 K, but that keeps the phonons' energy from VASP's forces. The light is that of the transition that was picked from VASP's levels, and its relaxation is 1.33 eV (1.34 eV)."], "run_times": {"this_calculation": ["Our DFT code, r²SCAN single point, 5 runs (96 atoms, 1 k-point): from 23 s to 69 s (spin-polarised) on 4 vCPUs (AMD EPYC), summing to 3.2 min.", "pydefect, finite-size charge corrections, 3 runs: 2 to 3 s each on 4 vCPUs (AMD EPYC), summing to 7 s.", "Our DFT code, r²SCAN single point with band energies (12 atoms, 128 k-points, bands at 26 k-points): 20 s on 4 vCPUs (AMD EPYC).", "Together these used 15 vCPU-minutes."]}}], "notes_on_the_results": {"notes": ["Aligned by the mean electrostatic potential, HSE06's valence-band top lies 0.72 eV below r²SCAN's, and its conduction-band bottom 0.43 eV above r²SCAN's, whose gap is 4.63 eV with the supercell's settings. These values leave out spin–orbit coupling, which narrows the ground state's gap by 0.03 eV. Unless it is said below, a deep level stays put while those edges move, so its depth changes by that edge's shift.", "The level (+1/−1) takes more than one electron at once, but there the charge 0 lies 0.06 eV higher, so near that a negative U isn't shown.", "At a charge of −1, it has 6 O at 1.91 to 2.11 Å, where Zr had 7 O at 2.04 to 2.26 Å, and lies 0.3 Å off the site. At a charge of +1, it has 6 O at 1.84 to 2.24 Å, where Zr had 7 O at 2.04 to 2.26 Å, and lies 0.4 Å off the site, and one O atom has moved 1.0 Å off its site.", "These energies put the crystal 20 meV per atom above its competing phases of other formulas, which is within the functional's error, so it is taken as level with them, which narrows the chemical potentials' range or fixes them.", "At a charge of 0 the defect can capture an electron from the conduction-band bottom, which frees 4.72 eV. The atoms then move, by 2.9 amu^½ Å in mass-weighted distance, and give 1.34 eV to phonons, so the emission peaks at 3.38 eV. Of that relaxation, 0.34 eV is the correction for the cell's size, mostly for the ions' polarisation beyond it. The motion and its forces are only those within the cell. By the forces that set off that motion, the phonons' mean energy is 53 meV, and so the Huang–Rhys factor is 25. That makes the band 0.63 eV wide at half its height in the cold, and 0.71 eV at 300 K. The two states' parabolas cross 2.1 eV up, which is the classical barrier to capture without light. Any error in HSE06's gap passes into these energies. This capture is at the level (0/−1), 1.06 eV above the valence-band top and 4.72 eV below the conduction-band bottom. That isn't among the levels above, since the state at a charge of 0 misses being stable by 0.06 eV where it comes nearest. In that state, with one unpaired electron and 61% of the atoms' spin on one O, it has 6 O at 1.92 to 2.01 Å, where Zr had 7 O at 2.04 to 2.26 Å, and lies 0.3 Å off the site. Stiff modes rule the phonons' mean energy, so the Huang–Rhys factor is a lower bound. The electron is taken from its band's edge, though by this method it first traps itself in this crystal, by 0.44 eV, which would lower the zero-phonon line by as much. In our tests in GaN, this method's emission peaks were 0.15 to 0.9 eV too low.", "O₂ is taken as no richer than at 1000 K and 1 bar, and all else is at 0 K. With the Fermi level less than 2.03 eV below the conduction-band bottom its energy is below zero, so it would form until it had pushed the Fermi level back."]}, "run_times": {"this_property": ["Our DFT code, r²SCAN single point (12 atoms, 90 k-points): 11 s on 4 vCPUs (AMD EPYC).", "Our DFT code, HSE06 single point with band energies (12 atoms, 36 k-points, bands at 2 k-points): 37 s on 16 vCPUs (AMD EPYC).", "Our DFT code, r²SCAN single point with band energies (12 atoms, 128 k-points, bands at 4 k-points): 13 s on 4 vCPUs (AMD EPYC).", "Our DFT code, r²SCAN DFPT Γ-point phonons, permittivity and Born charges with their ground state (12 atoms, 90 k-points, 90-point k-mesh for the density and further k-points of its own for the field's response): 76 s on 16 vCPUs (Intel Xeon).", "pydefect, finite-size charge corrections, 9 runs: 2 to 3 s each on 4 vCPUs (AMD EPYC), summing to 25 s.", "Its runs, timed or not, include those on the perfect crystal, and any on an element, but not those behind its hull of competing phases."]}}